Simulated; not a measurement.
{"formula": "C8H10O8P2U", "space_group": "P2_1/c", "property": "electric field gradients and quadrupole couplings", "method": {"name": "r²SCAN+rVV10", "program": "dft", "known_error": "In our tests on 74 crystals, 83 quadrupole couplings of various elements lay typically 10% from the measured ones, and within 25% four times in five, though small ones can be far off."}, "notes": ["The gradients are for atoms at rest. Vzz is the tensor's principal value of largest size. A coupling is the size of eQVzz/h, for the isotope's tabulated quadrupole moment Q (Stone, IAEA, INDC(NDS)-0833, 2021). A site's number counts its element's sites in the structure's order. The gradients are calculated with harder PAW data than usual, which can change the gradients at elements other than U by about a tenth.", "Spin–orbit coupling is left out, which can move the gradients at and beside U. In our tests it moved some heavy elements' by next to nothing, and Bi's in Bi₂Se₃ by over half.", "Our tests had no ²H. Where water or a CH₃, NH₃ or NH₄ group turns, a measured coupling is an average, and can be far smaller.", "The remaining notes are on the crystal's structure and ground state.", "The gap in r²SCAN+rVV10 is typically 20 to 30% too narrow, by our tests.", "With spin–orbit coupling a gap in r²SCAN+rVV10 is usually too narrow, so it needn't be nearer the real one than the gap without."], "caution": "Some of these results are doubtful; see the notes after them.", "structure": {"cell": {"a": 10.985, "b": 6.29, "c": 8.98, "beta": 95.02}, "sites": [["U", "2a", 0, 0, 0], ["H", "4e", 0.1569, 0.0524, 0.475], ["H", "4e", 0.3127, 0.1547, 0.8698], ["H", "4e", 0.3453, 0.6615, 0.1669], ["H", "4e", 0.4045, 0.6032, 0.7504], ["H", "4e", 0.4342, 0.1373, 0.5605], ["C", "4e", 0.358, 0.7481, 0.2727], ["C", "4e", 0.3947, 0.0859, 0.9265], ["C", "4e", 0.4301, 0.62, 0.391], ["C", "4e", 0.4638, 0.2037, 0.0341], ["P", "4e", 0.2065, 0.6821, 0.8132], ["O", "4e", 0.0488, 0.23, 0.4746], ["O", "4e", 0.1336, 0.6165, 0.3375], ["O", "4e", 0.1495, 0.5411, 0.6883], ["O", "4e", 0.2247, 0.5489, 0.962]], "relaxed_in": "r²SCAN+rVV10", "starting_structure": "a measured one from the Crystallography Open Database"}, "values": {"sites": {"U": {"Vzz_1e21_V_per_m2": 90.5, "asymmetry": 0.13, "Vzz_axis": "towards a neighbouring O"}, "H1": {"Vzz_1e21_V_per_m2": 2.92, "asymmetry": 0.11, "isotope": "2H", "quadrupole_coupling_size_MHz": 0.202, "highest_NQR_line_MHz": 0.157}, "H2": {"Vzz_1e21_V_per_m2": 2.72, "asymmetry": 0.07, "isotope": "2H", "quadrupole_coupling_size_MHz": 0.188, "highest_NQR_line_MHz": 0.144}, "H3": {"Vzz_1e21_V_per_m2": 2.57, "asymmetry": 0.03, "isotope": "2H", "quadrupole_coupling_size_MHz": 0.177, "highest_NQR_line_MHz": 0.135}, "H4": {"Vzz_1e21_V_per_m2": 2.61, "asymmetry": 0.04, "isotope": "2H", "quadrupole_coupling_size_MHz": 0.18, "highest_NQR_line_MHz": 0.137}, "H5": {"Vzz_1e21_V_per_m2": 2.76, "asymmetry": 0.06, "isotope": "2H", "quadrupole_coupling_size_MHz": 0.191, "highest_NQR_line_MHz": 0.146}, "C1": {"Vzz_1e21_V_per_m2": -0.77, "asymmetry": 0.85}, "C2": {"Vzz_1e21_V_per_m2": 3.55, "asymmetry": 0.1}, "C3": {"Vzz_1e21_V_per_m2": 3.1, "asymmetry": 0.59}, "C4": {"Vzz_1e21_V_per_m2": 3.47, "asymmetry": 0.18}, "P": {"Vzz_1e21_V_per_m2": 3.64, "asymmetry": 0.87}, "O1": {"Vzz_1e21_V_per_m2": 1.96, "asymmetry": 0.07, "isotope": "17O", "quadrupole_coupling_size_MHz": 1.21, "highest_NQR_line_MHz": 0.363}, "O2": {"Vzz_1e21_V_per_m2": 8.08, "asymmetry": 0.1, "isotope": "17O", "quadrupole_coupling_size_MHz": 5.0, "highest_NQR_line_MHz": 1.5}, "O3": {"Vzz_1e21_V_per_m2": 8.4, "asymmetry": 0.22, "isotope": "17O", "quadrupole_coupling_size_MHz": 5.2, "highest_NQR_line_MHz": 1.55}, "O4": {"Vzz_1e21_V_per_m2": 11.6, "asymmetry": 0.84, "isotope": "17O", "quadrupole_coupling_size_MHz": 7.21, "highest_NQR_line_MHz": 1.96}}}, "ground_state": {"method": "r²SCAN+rVV10", "program": "dft", "energy_above_hull_meV_per_atom": 112, "magnetic_order": "none"}, "notes_on_the_results": {"notes": ["Among the atoms of U, Vzz lies along 2 different directions.", "Where the asymmetry is near 1, Vzz's sign and axis say little.", "The remaining notes are on the crystal's structure and ground state.", "Its volume ends 5% smaller than in the measured structure from which it began."]}, "run_times": {"this_property": ["r²SCAN+rVV10 single point with electric field gradients (58 atoms, 72 k-points, 800 eV cutoff): 87 s on 16 vCPUs (AMD EPYC)."]}}